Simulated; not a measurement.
{"formula": "La2NiRh4P3", "space_group": "P-4m2", "property": "magnetic ordering temperature, exchange couplings and magnons", "method": {"name": "r²SCAN linear response, with a classical Monte Carlo", "program": "The DFT code and UppASD 6.0.2"}, "notes": ["The spins are turned slightly, with all the electrons free to relax, and the energy is mapped on E = −Σ J e·e over pairs of unit vectors, so a positive J favours parallel spins.", "The Curie–Weiss temperature is much rougher than an ordering temperature, and can have the wrong sign where couplings compete.", "A coupling's neighbours are the number of such pairs that an atom of its first site has, on average.", "An element's sites are numbered as they come in the structure.", "The remaining notes are on the crystal's structure and ground state.", "r²SCAN can give a metal moments that are too large, or that the real one lacks, and can choose the wrong order."], "caution": "Some of these results are doubtful; see the notes after them.", "values": {"curie_temperature_K": 164, "mean_field_temperature_K": 275, "curie_weiss_temperature_K": 275, "model_keeps_the_order": true, "magnon_bandwidth_meV": 403, "spin_wave_stiffness_meV_Å2": 646, "exchange_stiffness_pJ_per_m": 1.1, "mean_spins_with_what_they_induce_μB": {"Ni": 0.69}, "chief_couplings": [{"pair": "Ni–Ni", "distance_Å": 4.15, "neighbours": 4, "J_meV": 17.1}, {"pair": "Ni–Ni", "distance_Å": 5.87, "neighbours": 4, "J_meV": -1.1}, {"pair": "Ni–Ni", "distance_Å": 8.3, "neighbours": 4, "J_meV": 2.3}, {"pair": "Ni–Ni", "distance_Å": 9.28, "neighbours": 8, "J_meV": -0.5}, {"pair": "Ni–Ni", "distance_Å": 11.4, "neighbours": 8, "J_meV": 0.6}]}, "structure": {"cell": {"a": 4.15, "c": 9.771}, "sites": [["La", "2g", 0, 0.5, 0.2415], ["Ni", "1a", 0, 0, 0], ["Rh", "1c", 0.5, 0.5, 0.5], ["Rh", "1d", 0, 0, 0.5], ["Rh", "2g", 0, 0.5, 0.8756], ["P", "1b", 0.5, 0.5, 0], ["P", "2g", 0, 0.5, 0.6353]], "relaxed_in": "r²SCAN", "starting_structure": "a calculated one from the Alexandria database"}, "ground_state": {"method": "r²SCAN", "program": "dft", "energy_above_hull_meV_per_atom": 66, "magnetic_order": "ferromagnetic", "kind_of_order_is_decided_in_this_method": false}, "notes_on_the_results": {"notes": ["In this calculation it is a metal. The moment on Rh3 (0.14 μB) counts as induced, and not as a spin. Induced moments are by Hirshfeld's partitioning.", "All of one atom's couplings add up to: Ni +71.1 meV. The model fades them out between 12 and 24 Å, and each sum is of the faded ones, though the chief couplings are given whole.", "In the model this order is stable against every small turn, so no spiral, canting or other order lies lower.", "Moments this small change their size as they turn, which the model leaves out, so the temperatures may be wrong by a factor of two or more.", "The magnons are from linear spin-wave theory without anisotropy. Their stiffness is the geometric mean of three principal values that run from 360 to 860 meV Å². The higher magnons would be broadened by the electrons' spin flips. The model holds these small moments at a fixed size, so its magnons may be far off.", "The response is on a k-mesh of 576 points, with a smearing of 0.1 eV.", "A metal's distant couplings converge slowly. In our test on 142 metals of up to 16 atoms, by the force theorem, a k-mesh 1.5 times as fine, with the couplings faded out by 36 Å, changed the mean-field temperature by a median 1%. It changed those stiffnesses and magnon speeds that we would give as values by a median 3%, and one in ten by over 14%, and it reversed the order's stability against small turns in 9 of the metals.", "The remaining notes are on the crystal's structure and ground state.", "The magnetic order is undecided, since the lowest states are too close to rank with confidence."]}, "run_times": {"this_property": ["r²SCAN single point (10 atoms, 100 k-points, spin-polarised, light settings): 12 s on 4 vCPUs (AMD EPYC).", "r²SCAN single point with exchange couplings (10 atoms, 576 k-points, spin-polarised): 28 min on 8 vCPUs (Intel Xeon).", "UppASD, classical Heisenberg Monte Carlo temperature scan with the model's ground state and spin waves (1 spin and 176 couplings per cell, supercells of some thousands of spins): 3.2 min on 2 vCPUs (Intel Xeon).", "Together these used 3.9 vCPU-hours."]}}